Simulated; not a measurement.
{"formula": "BiScTeO6", "space_group": "P-31c", "property": "spin–orbit splittings at the band edges", "method": {"name": "r²SCAN with spin–orbit coupling", "program": "dft", "known_error": "In our tests on 11 semiconductors with no atom heavier than tellurium, r²SCAN's split-off energies were typically 5% under the measured ones (in Carrier and Wei, arXiv:cond-mat/0403409), while its gaps are usually too narrow, and its spin splittings have had only one test against measurement (Sakano et al., arXiv:1205.3005)."}, "notes": ["The bands, and so the gap, were made self-consistent with spin–orbit coupling, with no atom moved.", "The crystal has an inversion, which with time reversal keeps every level twofold, so no band's spins are split.", "The remaining notes are on the crystal's structure and ground state.", "With spin–orbit coupling a gap in r²SCAN is usually too narrow, so it needn't be nearer the real one than the gap without."], "structure": {"cell": {"a": 5.357, "c": 9.79}, "sites": [["Bi", "2b", 0, 0, 0], ["Sc", "2c", "1/3", "2/3", 0.25], ["Te", "2d", "2/3", "1/3", 0.25], ["O", "12i", 0.0244, 0.3778, 0.6401]], "relaxed_in": "r²SCAN", "starting_structure": "a calculated one from the Alexandria database"}, "values": {"r²SCAN_gap_without_the_coupling_eV": 2.63, "r²SCAN_gap_with_the_coupling_eV": 2.34, "valence_top_at": "Γ", "conduction_bottom_at": "Γ", "valence_spin_splitting_meV": 0, "valence_spin_splitting_coefficient_α_eV_Å": 0, "conduction_spin_splitting_meV": 0, "conduction_spin_splitting_coefficient_α_eV_Å": 0}, "ground_state": {"method": "r²SCAN", "program": "dft", "energy_above_hull_meV_per_atom": 24, "magnetic_order": "none"}, "notes_on_the_results": {"notes": ["Without the coupling, neither edge is a threefold level that lies clear of the other bands, so no split-off energy is given.", "The remaining notes are on the crystal's structure and ground state.", "Without spin–orbit coupling, a wide gap in r²SCAN of an oxide of Bi is typically within about 10% of the measured edge of absorption."]}, "run_times": {"this_property": ["r²SCAN+SOC single point with band energies (18 atoms, 48 k-points, with a search for the band edges over many further k-points): 15 s on 16 vCPUs (AMD EPYC)."]}}